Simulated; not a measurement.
{"formula": "K2Pt(NO2)4Br2", "space_group": "P2_1/c", "property": "elastic stiffness", "method": {"name": "r²SCAN, from the stresses under strains of about 1% with the atoms relaxed, at 0 K", "program": "dft", "known_error": "In our tests of r²SCAN on semiconductors and insulators without moments, the bulk modulus was typically 6% from the measured one (167 crystals), and the shear modulus 4%, mostly too high (57)."}, "notes": ["The constants are the independent ones, in Voigt's notation, with x along a and y in the plane of a and b.", "The first three moduli are a polycrystal's, as Hill's means of Reuss's and Voigt's bounds, and they give the sound speeds and the Debye temperature. The hydrostatic bulk modulus is a single crystal's, in the limit of zero pressure. The minimum conductivity is Cahill's estimate of what vibrations alone would carry in the same solid fully disordered, at high temperature, and isn't the crystal's.", "An elastically stable crystal can still have unstable vibrations.", "The values leave out spin–orbit coupling.", "The remaining notes are on the crystal's structure and ground state.", "In our tests on compounds of Rh, Ir, Pd, Pt or Au with oxygen or a halogen, the gap in r²SCAN was typically 30 to 50% narrower than HSE06's, which may itself be too wide."], "structure": {"cell": {"a": 7.34, "b": 9.383, "c": 9.502, "beta": 118.53}, "sites": [["K", "4e", 0.322, 0.0365, 0.654], ["Pt", "2a", 0, 0, 0], ["N", "4e", 0.1161, 0.0332, 0.2466], ["N", "4e", 0.1517, 0.6965, 0.5339], ["Br", "4e", 0.2996, 0.1275, 0.0055], ["O", "4e", 0.0045, 0.5737, 0.2071], ["O", "4e", 0.055, 0.7051, 0.9451], ["O", "4e", 0.3, 0.0131, 0.3392], ["O", "4e", 0.331, 0.7102, 0.64]], "relaxed_in": "r²SCAN", "starting_structure": "a calculated one from the Materials Cloud three-dimensional crystals database, as copied in the data set Massive Atomic Diversity"}, "values": {"bulk_modulus_GPa": 18.8, "shear_modulus_GPa": 10.7, "young_modulus_GPa": 27.0, "poisson_ratio": 0.26, "elastically_stable": true, "elastic_constants_GPa": {"C11": 34.3, "C12": 7.0, "C13": 12.5, "C22": 33.2, "C23": 13.5, "C33": 37.4, "C44": 11.9, "C55": 12.3, "C66": 7.0, "C15": 1.8, "C25": 0.2, "C35": 2.4, "C46": 0.4}, "density_g_per_cm3": 3.56, "hydrostatic_bulk_modulus_GPa": 18.5, "bulk_modulus_bounds_GPa": [18.5, 19.0], "shear_modulus_bounds_GPa": [10.4, 11.0], "universal_anisotropy_index": 0.34, "bulk_over_shear_modulus": 1.75, "young_moduli_along_x_y_z_GPa": [29.8, 28.1, 28.8], "linear_compressibilities_along_x_y_z_per_TPa": [20.6, 20.6, 12.8], "longitudinal_sound_speed_km_per_s": 3.04, "transverse_sound_speed_km_per_s": 1.73, "mean_sound_speed_km_per_s": 1.93, "debye_temperature_K": 223, "minimum_lattice_thermal_conductivity_W_per_m_K": 0.55}, "ground_state": {"method": "r²SCAN", "program": "dft", "energy_above_hull_meV_per_atom": 21, "magnetic_order": "none"}, "run_times": {"this_property": ["r²SCAN relaxation in a fixed cell for the elastic constants, 9 runs (34 atoms, 36 k-points): from 17 s (3 steps) to 45 s (6 steps) on 16 vCPUs (AMD EPYC), summing to 4.7 min."]}}